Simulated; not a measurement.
{"formula": "BaZn2(SeO3)2Cl2", "space_group": "R-3m", "property": "elastic stiffness", "method": {"name": "r²SCAN, from the stresses under strains of about 1% with the atoms relaxed, at 0 K", "program": "dft", "known_error": "In our tests of r²SCAN on semiconductors and insulators without moments, the bulk modulus was typically 6% from the measured one (167 crystals), and the shear modulus 4%, mostly too high (57)."}, "notes": ["The constants are the independent ones, in Voigt's notation, with x along a and y in the plane of a and b.", "The remaining notes are on the crystal's structure and ground state.", "The gap in r²SCAN is typically 20 to 30% too narrow, by our tests."], "structure": {"cell": {"a": 5.512, "c": 24.672}, "sites": [["Ba", "3a", 0, 0, 0], ["Zn", "6c", 0, 0, 0.2327], ["Se", "6c", 0, 0, 0.4261], ["Cl", "6c", 0, 0, 0.1416], ["O", "18h", 0.1568, 0.8432, 0.3929]], "relaxed_in": "r²SCAN", "starting_structure": "a calculated one from the Open Quantum Materials Database"}, "values": {"bulk_modulus_GPa": null, "shear_modulus_GPa": null, "young_modulus_GPa": null, "poisson_ratio": null, "elastically_stable": false, "elastic_constants_GPa": {"C11": 118, "C12": 52.2, "C13": 29.2, "C33": 79.4, "C44": -1.8, "C14": 3.6}, "density_g_per_cm3": 4.55}, "ground_state": {"method": "r²SCAN", "program": "dft", "energy_above_hull_meV_per_atom": 0, "magnetic_order": "none"}, "notes_on_the_results": {"notes": ["The crystal is mechanically unstable, and has no moduli: a strain in the proportions ε₁ = −0.1, ε₂ = 0.1, ε₄ = 1 lowers its energy."]}, "run_times": {"this_property": ["r²SCAN relaxation in a fixed cell for the elastic constants, 5 runs (13 atoms, 108 k-points): from 11 s (4 steps) to 20 s (5 steps) on 16 vCPUs (Intel Xeon), summing to 82 s."]}}